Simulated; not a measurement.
{"formula": "Ba4Au3Bi", "space_group": "I4/mmm", "property": "optical response and colour of a metal", "method": {"name": "r²SCAN", "program": "dft", "known_error": "In our tests on 21 metals, its reflectance near 633 nm missed the measured one by 4 percentage points in the median, but by 19 to 28 in copper, TiN and AuAl₂, and in an earlier test by 38 in VN."}, "notes": ["The spectrum is that of independent particles, without local fields or spin–orbit coupling. The free electrons' damping isn't calculated, but taken as 0.1 eV. The transitions between bands are smeared by 0.1 eV, and their lifetimes, which would smooth peaks and dips, are left out.", "A reflectance is a flat surface's at normal incidence, and the colour is that of its mirror reflection in daylight. They and ε are means over polarisations. The film is free-standing and has that mean ε, and the sunlight is AM1.5G. The sphere is far smaller than the wavelength, and a value for a range is a mean over photon energy. The dip is the lowest clear local minimum from 390 to 750 nm, and its place is only rough.", "r²SCAN puts the filled d bands of Au too high, so any transitions from them begin too low, in a true metal by some tenths of an eV.", "The lowest plasmon is taken as the first energy at which ε₁ rises through zero with an ε₂ under 2, or under 5 if that zero is sharp. The strongest peak of energy loss can lie far higher. Over 8 eV ε₁ often grazes zero, so the plasmon can be many eV wide, and another zero could have counted. Its energy hasn't been tested against measurement."], "values": {"unscreened_plasma_energy_of_free_electrons_eV": 2.79, "least_unscreened_plasma_energy_over_polarisations_eV": 2.61, "polarisation_of_plasmon_and_onset": "none, as they are those of the mean ε", "lowest_plasmon_eV": 9.12, "interband_onset_eV": null, "reflectance_percent": {"450 nm": 31, "550 nm": 49, "633 nm": 51, "650 nm": 51}, "permittivity_at_633_nm": {"ε1": -1.2, "ε2": 15}, "dip_in_reflectance": {"wavelength_nm": 420, "reflectance_percent": 27}, "interband_ε2": {"0.5 eV": 19, "0.75 eV": 11, "1 eV": 8.9, "1.25 eV": 13, "1.5 eV": 14, "2 eV": 14, "3 eV": 5.4, "5 eV": 4.3}, "plasmonic_quality_−ε1/ε2_at_633_nm": 0.08, "colour_CIELAB": {"L*": 75, "a*": -8, "b*": 16, "C*": 18}, "sunlight_absorbed_by_an_opaque_piece_percent": 55, "daylight_through_a_10_nm_film_percent": 36, "width_of_hyperbolic_range_eV": 0.0, "absorption_of_a_small_sphere_in_water_um2_per_um3": {"400 to 700 nm": 26, "700 to 1350 nm": 7.0}, "mean_interband_ε2_from_800_to_2500_nm": 12}, "structure": {"cell": {"a": 5.783, "c": 16.391}, "sites": [["Ba", "8g", 0, 0.5, 0.1285], ["Au", "2a", 0, 0, 0], ["Au", "4e", 0, 0, 0.2447], ["Bi", "2b", 0, 0, 0.5]], "relaxed_in": "r²SCAN", "starting_structure": "a calculated one from the Alexandria database"}, "ground_state": {"method": "r²SCAN", "program": "dft", "energy_above_hull_meV_per_atom": 67, "magnetic_order": "none"}, "notes_on_the_results": {"notes": ["The free electrons' plasma energy is 2.79 eV (2.9 across c and 2.6 along c). The mean ε₁ first rises through zero at 0.92 eV, but with an ε₂ of 11 that is too damped to count as a plasmon. The lowest zero that is sharp, or has little loss, is the plasmon at 9.12 eV. By axis, the lowest plasmons are: none under 8 eV (a zero at 0.91 eV is too damped) across c and 4.98 eV (a zero at 0.94 eV is too damped) along c.", "Up to 8 eV, the mean ε₂ of the transitions between bands has local peaks of 18 at 1.8 eV, 8.1 at 3.7 eV and 5.8 at 5.5 eV. It is already over 1 at 0.3 eV, the lowest energy that is looked at, so no onset is given. A clear window, in which it stays under 1 just above the plasmon, is looked for only where the plasmon lies under 5 eV.", "At 633 nm, by axis, ε is −2.3 + 16i across c and 1.0 + 14i along c. Depending on the polarisation, it reflects 53% across c and 46% along c, a contrast of 6 points by the unrounded values.", "Between 0.5 and 5 eV, a small sphere of it in water absorbs with its most prominent peak at 2.65 eV, where its cross-section for each volume is 47 μm² per μm³ and ε is −1.5 + 5.0i for the polarisation that absorbs most. By 5 eV that cross-section has risen further, to 71. The sphere's plasmon needs ε₁ near −3.5 and a small ε₂.", "From 1.84 eV to 2.41 eV, ε₁ is negative for one polarisation and positive for another, and that is the widest of several such stretches. But to count as hyperbolic it has to be larger in size than ε₂ in both, and no such range is 0.05 eV wide. Within that stretch it comes nearest at 2.23 eV, where ε is −3.4 + 12i across c and 3.6 + 13i along c."]}, "run_times": {"this_property": ["r²SCAN single point with independent-particle optics (8 atoms, 243 k-points, 150 bands, k·p interpolation between the k-points): 88 s on 4 vCPUs (AMD EPYC)."]}}